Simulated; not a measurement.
{"film": "amorphous In–Ga–Zn oxide (In:Ga:Zn = 1:3:6)", "defect": "one added H", "method": "Plane-wave PAW DFT in VASP 6.6.1, with the potentials In_d, Ga_d_GW, Zn, O and H, at 450 eV, in a periodic amorphous cell of about 72 metal atoms, made self-consistent at the one k-point (¼, ¼, ¼). Each run begins with a rough one in PBEsol, which in a charged cell gives a BRMIX warning, as it starts from neutral atoms. Every run is a single point at a structure that r²SCAN relaxed in our DFT code, in a cell that a learned potential had quenched. A defect's structure is a minimum from a search about one site. It needn't be the lowest there, nor its charge the stable one. The cell has one defect for about 100 O, and a uniform background cancels any charge. Its O are matched to the perfect film's by the least movement, which also names any vacant site, and a distance from the defect is from the nearest of that site and its H. r²SCAN and LAK are meta-GGAs, and HSE06 is a screened hybrid. A quadrupole coupling, as NMR sees it, is C_Q = eQV_zz/h, where V_zz is the largest principal value in size of the electric field gradient at the nucleus, with the atoms at rest and no spin. η is that tensor's asymmetry, from 0 to 1, and near 1 the sign of C_Q means little. Q is 2.85783 for ²H, −25.58 for ¹⁷O, 772 for ¹¹⁵In, 107 for ⁷¹Ga and 122 for ⁶⁷Zn, in mb (Pyykkö, Mol. Phys. 116, 1328, 2018), the last good to 8%. The cores are frozen, so their polarisation is left out. The atoms described are any H, any hydroxyl's O, the nearest metal to any H on metal and, where electrons are trapped, the nearby metal or pair of metals whose spheres gain most s electrons in r²SCAN. Beside an H, those must also match the metals that hold the electrons in our DFT code. If that leaves no O or no metal, the most changed one is added, which is that within 4 Å whose 1s level the defect moves most, up or down. In, Ga and Zn count as bonded to O within 2.65, 2.35 and 2.5 Å, and to H within 2.45, 2.2 and 2.25, and H to O within 1.3.", "film's_making": "The film is modelled by 8 cubic, periodic and stoichiometric cells of 154 atoms, with no surface and no hydrogen of their own. A learned potential cooled each from a melt, at 10 K/ps from 1,900 to 700 K, at no pressure. r²SCAN relaxed the cells to zero pressure, though a cube keeps a shear stress of about 1 GPa, and aged them: it put a vacancy (neutral, and +2) or a proton at each O, or a hydride beside each metal atom, relaxed, undid that and relaxed again, and kept any form that was over 0.04 eV lower with no O–O or metal–metal bond. A wider search can still find lower ones. A sputtered or ALD film isn't made so, and its structure may differ.", "known_errors": "Against PySCF's r²SCAN with all electrons in 11 small molecules, the gradients at In, Ga and Zn were on average 10 to 12% too small with the usual potentials, and 2 to 4% with semicore ones, which free the next s and p shells. With either they were about 4% too small at O, and 3% too large at H. In four cells of amorphous InGaZnO₄, semicore potentials raised In's by 10%, Ga's by 9% and Zn's by 4%. No value here is corrected for that. In five defects' cells with the usual potentials, a cutoff of 600 eV or four k-points moved an element's in r²SCAN by under 1% on average. No larger cell was tried, and no second code has repeated a film.", "lab_check": "Against seven measured couplings of Zn, Ga and O in crystalline oxides and hydroxides, r²SCAN's median miss was 20%, which misses our bar of 15%, LAK's 20% and HSE06's 18%. r²SCAN's were 20 to 26% too small at three Ga, 43% at the one Zn, and up to 17% too large at three O. With semicore potentials, which we tried afterwards, its median miss was 18%. We found none at In or H, or in a film.", "series": "Quadrupole couplings: added H atoms in amorphous In–Ga–Zn oxide (In:Ga:Zn = 1:3:6)", "cell": {"name": "cell 3, site 132", "atoms_with_no_defect": "In7 Ga21 Zn42 O84", "side_Å": 12.53, "film's_density_g/cm³": 5.44}, "charge": "−1", "hydrogen_is": "a hydroxyl", "atoms_within_4_Å_of_the_defect_or_described_below,_by_their_numbers_in_this_cell,_xyz_in_Å": "H 154: 0.00 0.00 0.00; O 70: 0.32 0.52 0.75; O 132: 0.62 -1.63 -1.42; Zn 60: -1.14 1.15 1.91; Zn 69: 1.00 -1.04 2.12; In 5: 2.35 1.25 0.29; O 94: 2.57 -0.90 0.80; O 77: -2.08 -1.89 -0.64; Ga 10: 1.72 -0.54 -2.36; O 146: -1.65 -0.63 2.43; Zn 40: -1.76 -2.11 1.23; O 78: 0.23 -2.68 1.37; Zn 59: 1.71 -2.58 0.00; O 97: 0.52 0.74 -2.98; Ga 27: -0.82 -2.74 -1.60; O 102: -2.40 1.55 -1.85; O 92: 3.05 0.50 -1.58; In 3: -1.38 3.20 -0.38; Zn 33: -1.41 0.59 -3.18; O 110: 1.82 2.86 -1.22; O 115: 2.33 2.59 1.91", "about_this_form": ["In r²SCAN this form's highest filled level lies over the conduction edge or within 0.3 eV of it, so in a larger cell the band may take its electrons.", "Its H is bonded as at charge +1, and metals nearby trap the two further electrons. Except in Ga-rich films with no In, such forms nearly always lie over their site's form at +1 in HSE06, even with the Fermi level at the conduction edge.", "The film doesn't go back once this defect is undone, so its changes include a lasting rearrangement."], "nuclei": [{"nucleus": "²H of atom 154", "is": "a hydroxyl's H", "neighbours_(and_how_many_O_each_metal_has)": "nearest O at 0.974 and 2.25 Å; its O has Zn at 1.97 Å (4 O), Zn at 2.18 Å (4 O), In at 2.20 Å (6 O)", "C_Q_MHz": {"r²SCAN": 0.276, "LAK": 0.276, "HSE06": 0.277}, "η": {"r²SCAN": 0.05, "LAK": 0.05, "HSE06": 0.06}}, {"nucleus": "¹⁷O of atom 70", "is": "a hydroxyl's O", "neighbours_(and_how_many_O_each_metal_has)": "Zn at 1.97 Å (4 O), Zn at 2.18 Å (4 O), In at 2.20 Å (6 O); H at 0.974 Å", "from_the_defect_Å": 0.97, "in_the_perfect_film": "Zn at 1.90 Å (4 O), In at 2.07 Å (5 O), In at 2.11 Å (5 O)", "moved_from_there_Å": 1.47, "in_the_perfect_film_in_r²SCAN": {"C_Q_MHz": 5.98, "η": 0.52}, "C_Q_MHz": {"r²SCAN": -6.2, "LAK": -6.55, "HSE06": -6.25}, "η": {"r²SCAN": 0.72, "LAK": 0.64, "HSE06": 0.75}}, {"nucleus": "¹¹⁵In of atom 3", "is": "a metal with a share of the trapped electrons", "neighbours": "O at 2.23, 2.26, 2.33 and 2.43 Å; nearest metal Zn at 2.97 Å", "from_the_defect_Å": 3.5, "in_the_perfect_film": "O at 2.07, 2.14, 2.14, 2.18 and 2.22 Å; nearest metal Zn at 3.04 Å", "moved_from_there_Å": 0.22, "s_electrons_gained_in_r²SCAN": 0.26, "in_the_perfect_film_in_r²SCAN": {"C_Q_MHz": 261, "η": 0.67}, "C_Q_MHz": {"r²SCAN": -240, "LAK": -250, "HSE06": -262}, "η": {"r²SCAN": 0.51, "LAK": 0.47, "HSE06": 0.48}}], "other_atoms_within_4_Å": {"columns": "the atom (and its neighbours), its distance from the defect in Å, C_Q in MHz in the perfect film in r²SCAN, the same here in r²SCAN, LAK and HSE06, and η here in r²SCAN", "rows": ["O 132 (Ga2Zn) 2.25 5.51 -4.78 -4.51 -4.99 0.92", "Zn 60 (4 O) 2.51 22.0 26.0 26.4 26.9 0.79", "Zn 69 (4 O) 2.56 33.1 25.9 26.3 -26.5 0.97", "In 5 (6 O, was 5 O) 2.68 -164 -198 -198 -207 0.67", "O 94 (InZn3, was InZn2) 2.84 4.57 4.42 4.21 4.55 0.40", "O 77 (GaZn2) 2.88 3.82 3.93 3.66 4.10 0.68", "Ga 10 (4 O) 2.98 19.4 19.5 19.5 20.0 0.34", "O 146 (GaZn2, was GaZn3) 3.01 3.28 4.14 3.78 4.33 0.56", "Zn 40 (4 O) 3.02 18.8 19.7 20.1 20.1 0.93", "O 78 (Zn4) 3.02 -2.80 -3.13 -2.94 -3.25 0.36", "Zn 59 (4 O) 3.10 -18.1 -17.5 -17.9 -18.2 0.31", "O 97 (Ga2Zn) 3.11 5.57 5.59 5.22 5.81 0.12", "Ga 27 (4 O) 3.28 18.5 19.1 19.1 19.9 0.49", "O 102 (InZn3) 3.40 3.05 -2.59 -2.49 -2.77 0.56", "O 92 (InGaZn2) 3.47 2.81 3.90 3.76 4.01 0.34", "Zn 33 (4 O) 3.53 31.7 32.9 33.5 33.5 0.31", "O 110 (In2Ga) 3.61 5.41 5.55 5.19 5.93 0.48", "O 115 (InGaZn) 3.97 5.68 5.42 5.04 5.65 0.69"]}, "run_times": ["r²SCAN ground state, with core levels and field gradients, in VASP, 2 runs (154 to 155 atoms): 355 to 545 s each on 16 vCPUs (AMD EPYC).", "LAK ground state, with core levels and field gradients, in VASP (155 atoms): 673 s on 16 vCPUs (Intel Xeon).", "HSE06 ground state, with core levels and field gradients, in VASP (155 atoms): 2,818 s on 16 vCPUs (Intel Xeon)."]}